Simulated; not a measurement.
{"formula": "V6NiSi", "space_group": "Pm-3", "property": "orbital make-up of the electronic states", "method": {"name": "r²SCAN, with Löwdin's projections of the states", "program": "our DFT code", "known_error": "In our tests on 61 crystals, our DFT code and VASP agreed within 0.05 eV on a centre and 1 point on a share nine times in ten, but another choice of orbitals often changes a share by 10 to 60% of itself, and typically moves a centre by 0.1 eV, or by 0.3 for an early metal's d and 0.7 for a metal's p."}, "notes": ["Our DFT code projects the states on free atoms' orbitals, made orthogonal by Löwdin's method, and our own script averages over energy, so counts and shares are approximate.", "A shell's centre is the mean energy of the middle 80% of its filled states, over all its element's atoms, and its marks are the means around their 10% and 90% points. Its count includes its share of the bonds, so a formally empty shell has one too.", "Energies are from the Fermi level, and states are counted down to −12 eV, or −17 for V 3d and Si 3p. A shell may have gaps between its marks, so its centre is a mean and needn't be a level. Weight in a distant band can pull a mark far out, and the centre too.", "Densities of states are of both spins, and are converged to about 5%, except beside narrow peaks and in dips. Those at the Fermi level are averaged over about 0.1 eV, so beside a steep edge they take in its tail.", "The rest of the states lies in shells that aren't named, such as most elements' outer s, or in no orbital, as between the atoms. Most metals' empty p shells aren't projected on, so their neighbours' counts and shares take in part of that weight."], "caution": "The crystal's structure or ground state is in some doubt; see the notes after the results.", "structure": {"cell": {"a": 4.66}, "sites": [["V", "6f", 0.2481, 0, 0.5], ["Ni", "1a", 0, 0, 0], ["Si", "1b", 0.5, 0.5, 0.5]], "relaxed_in": "r²SCAN", "starting_structure": "a calculated one from the Open Quantum Materials Database"}, "values": {"filled_shells": {"V 3d": {"electrons_per_atom": 4.0, "centre_eV": -1.73, "lower_mark_eV": -3.8, "upper_mark_eV": -0.3}, "Ni 3d": {"electrons_per_atom": 8.7, "centre_eV": -2.69, "lower_mark_eV": -3.5, "upper_mark_eV": -1.2}, "Si 3p": {"electrons_per_atom": 3.2, "centre_eV": -3.84, "lower_mark_eV": -5.5, "upper_mark_eV": -1.8}}, "states_at_the_fermi_level_per_eV_per_atom": 1.12, "mean_states_per_eV_per_atom_in_ranges_from_the_fermi_level": {"−1.5 to 0 eV": 1.21, "−0.3 to 0 eV": 1.2, "0 to 0.3 eV": 0.97, "0 to 1.5 eV": 0.85}, "shares_at_the_fermi_level_percent": {"V 3d": 81, "Ni 3d": 6, "Si 3p": 2, "the rest": 10}, "states_at_the_fermi_level_per_eV_per_atom_of_its_element": {"V 3d": 1.21, "Ni 3d": 0.55, "Si 3p": 0.21}}, "ground_state": {"method": "r²SCAN", "program": "our DFT code", "energy_above_hull_meV_per_atom": 26, "magnetic_order": "ferromagnetic"}, "notes_on_the_results": {"notes": ["Within 1.5 eV of the Fermi level the density of states, per eV and atom and averaged over about 0.1 eV, is highest (1.74) at −1.30 eV. It stays above half of that from −2.33 to −0.53 eV, which reaches beyond those 1.5 eV. Within 1.5 eV of the Fermi level it is lowest (0.59) at +0.75 eV.", "The remaining notes are on the crystal's structure and ground state.", "DFT often gives a metal weak moments that the real one lacks, so this one's may not be real."]}, "run_times": {"this_property": ["Our DFT code, r²SCAN single point with density of states (8 atoms, 8×8×8 k-mesh, 14×14×14 k-mesh for the density of states, spin-polarised): 24 s on 16 vCPUs (AMD EPYC)."]}}